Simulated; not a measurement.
{"formula": "RbTl2ScF6", "space_group": "P2_1/c", "property": "Bader charges", "method": {"name": "r²SCAN, with Bader's analysis of the density", "program": "our DFT code", "known_error": "In our tests on over 100 crystals, our DFT code's and VASP's mean charges of an element differed by 0.01 e in the median, and by about 0.3 e at most, in perchlorates, where our DFT code's match a calculation with all the electrons."}, "notes": ["A Bader charge is not an oxidation state: in a salt it's usually smaller, and in an alloy it also counts how the atoms share the space.", "Our own script averages the atoms' charges, and gives any maximum of the density on a bond between two like atoms of a non-metal or metalloid to those atoms.", "The values leave out spin–orbit coupling.", "The remaining notes are on the crystal's structure and ground state.", "The gap of a halide in r²SCAN is typically 25 to 35% too narrow, by our tests.", "With spin–orbit coupling a gap in r²SCAN is usually too narrow, so it needn't be nearer the real one than the gap without."], "structure": {"cell": {"a": 6.091, "b": 6.909, "c": 11.035, "beta": 123.63}, "sites": [["Rb", "2a", 0, 0, 0], ["Tl", "4e", 0.2229, 0.0411, 0.7335], ["Sc", "2d", 0.5, 0, 0.5], ["F", "4e", 0.2058, 0.152, 0.4909], ["F", "4e", 0.2546, 0.7307, 0.9272], ["F", "4e", 0.3637, 0.0742, 0.2922]], "relaxed_in": "r²SCAN", "starting_structure": "a calculated one from the Alexandria database"}, "values": {"mean_charges_e": {"Rb": 0.9, "Tl": 0.87, "Sc": 2.23, "F": -0.81}, "mean_basin_volumes_Å3": {"Rb": 25.6, "Tl": 31.0, "Sc": 8.1, "F": 16.3}}, "ground_state": {"method": "r²SCAN", "program": "our DFT code", "energy_above_hull_meV_per_atom": 12, "magnetic_order": "none"}, "run_times": {"this_property": ["Our DFT code, r²SCAN single point with Bader charges (20 atoms, 96 k-points): 8 s on 16 vCPUs (AMD EPYC)."]}}